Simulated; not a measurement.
{"formula": "Ti2NbNi2", "space_group": "P4/mbm", "property": "plasma frequency and Fermi velocity", "method": {"name": "r²SCAN", "program": "The DFT code and BoltzTraP2 26.3.1", "known_error": "In our tests on 28 metals, its plasma frequencies missed the measured ones by 13% in the median and were mostly too high, most of all in the magnets Fe and FeSn, at 1.7 and 2.6 times the measured."}, "notes": ["BoltzTraP2 interpolated the bands from 2300 irreducible k-points. The sums over the Fermi surface are at 300 K, without spin–orbit coupling. The plasma frequency is Drude's, unscreened. All electrons are taken to have one mean free path λ, which isn't calculated. Correlations that make electrons heavier are left out.", "These are the figures of the magnetic order that is given, and can change much with that order.", "The remaining notes are on the crystal's structure and ground state.", "r²SCAN can give a metal moments that are too large, or that the real one lacks, and can choose the wrong order."], "structure": {"cell": {"a": 7.094, "c": 2.87}, "sites": [["Ti", "4g", 0.167, 0.667, 0], ["Nb", "2b", 0, 0, 0.5], ["Ni", "4h", 0.3742, 0.8742, 0.5]], "relaxed_in": "r²SCAN", "starting_structure": "a calculated one from the Alexandria database"}, "values": {"plasma_frequency_eV": 3.11, "rms_fermi_velocity_1e5_m_per_s": 2.73, "resistivity_times_mean_free_path_1e-16_ohm_m2": 15.0, "lowest_plasma_frequency_eV": 2.24, "highest_plasma_frequency_eV": 4.36, "resistivity_times_mean_free_path_along_best_axis_1e-16_ohm_m2": 8.53, "resistivity_times_mean_free_path_along_worst_axis_1e-16_ohm_m2": 24.0, "spin_polarisation_of_current_percent": 6}, "ground_state": {"method": "r²SCAN", "program": "dft", "energy_above_hull_meV_per_atom": 95, "magnetic_order": "ferromagnetic"}, "notes_on_the_results": {"notes": ["The plasma frequency is 2.24 eV in the ab plane and 4.36 along c, with a root mean square of 3.11.", "The resistivity times λ is 24.0 × 10⁻¹⁶ Ω m² in the ab plane and 8.53 along c, with a harmonic mean of 15.0.", "The mean plasma frequency is 2.26 eV for the majority spin and 2.13 eV for the minority spin, which add in squares. In these sums the two spins have 0.40 and 0.32 states per eV and atom, with root-mean-square velocities of 2.66 and 2.81 × 10⁵ m/s. With one relaxation time, the current's spin polarisation is 6%, in favour of the majority spin."]}, "run_times": {"this_property": ["r²SCAN single point with band energies, 14 runs (10 atoms, 648 k-points, spin-polarised): from 17 s (bands at 320 k-points) to 34 s (bands at 460 k-points) on 16 vCPUs, summing to 6.3 min.", "BoltzTraP2, band interpolation and Boltzmann transport, 5 runs (10 atoms, 19 bands): from 8 s (159 irreducible k-points) to 48 s (2,300 irreducible k-points) on 4 vCPUs (Intel Xeon), summing to 85 s.", "Together these used 1.8 vCPU-hours."]}}